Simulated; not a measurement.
{"formula": "SrBi2Ta2O9", "space_group": "Cmc2_1", "property": "point defect", "of": {"defect": "Sr on Bi's site"}, "method": {"name": "DD-RSH-CAM supercell at one k-point, with the atoms relaxed from where r²SCAN left them after a search in PBEsol, and corrected for its size, with r²SCAN's changes of energy in a larger supercell of 252 atoms", "program": "VASP 6.6.1, with our DFT code for the band gap and the permittivities, and pydefect 0.10.1 for the correction", "known_error": "This sort of defect wasn't checked systematically, but donors' levels deeper than 0.1 eV were 0.4 eV from measured ones on average, and anion vacancies' 0.2 eV; those tests had no larger supercell and no relaxation in the hybrid."}, "notes": ["Charges from +3 to −1 were calculated, in a supercell of 112 atoms whose images lie 11.1 Å apart. There, at one mean-value k-point, away from Γ, VASP relaxed 34 defect structures with PBEsol, and then, with r²SCAN, the best at each charge that the defect held. A relaxation stops, often at its first step in the second functional, once it is predicted to gain under 4 meV more in the first or 8 meV in the second, and that gain is counted. One that runs out of steps may have up to 50 meV left. The size correction (after Kumagai and Oba) uses a static permittivity of 66 to 86 by axis.", "VASP then relaxed the perfect cell and six of the defect's structures in DD-RSH-CAM, on the same lattice. The perfect cell's atoms moved by up to 0.10 Å, which gained 0.75 eV, and the defect's structures were given the same moves beforehand. The valence-band top is the perfect cell's highest level, moved by r²SCAN's step from its k-point to the true top. The gap of 4.54 eV is DD-RSH-CAM's by our DFT code on r²SCAN's structure, plus the 0.02 eV by which relaxing widened it at the cell's k-point. These values leave out spin–orbit coupling, which narrows the ground state's gap by 0.02 eV. DD-RSH-CAM's share of exact exchange falls from 100% at short range to 19% at long range, which is the inverse of the crystal's electronic permittivity, and is half way between at 0.4 Å. Where a band edge is made of d levels whose shell isn't full, DD-RSH-CAM's gap can be far too wide: by 1 to 3 eV in the monoxides from MnO to NiO (Liu et al., 2020, J. Phys.: Condens. Matter 32, 015502). In our tests it is 0.7 eV too wide in TiO₂, whose shell is empty, and in LiCoO₂, whose cobalt has no moment, it is 6.5 eV where HSE06 gives 4.2.", "This Sr has no valence electron left to give once the defect's charge is −1, so at +3 the further holes are on the host's atoms, some of which may have formed a new bond. Only the nearest neighbours are listed, so longer bonds may be left out."], "caution": "Some of these results are doubtful; see the notes after them.", "structure": {"cell": {"a": 25.136, "b": 5.553, "c": 5.558}, "sites": [["Sr", "4a", 0, 0.2479, 0], ["Bi", "8b", 0.1999, 0.2819, 0.0865], ["Ta", "8b", 0.0833, 0.2521, 0.4971], ["O", "4a", 0, 0.2068, 0.4828], ["O", "8b", 0.0675, 0.491, 0.7453], ["O", "8b", 0.0836, 0.0132, 0.2252], ["O", "8b", 0.1567, 0.317, 0.4772], ["O", "8b", 0.2502, 0.0203, 0.2954]], "relaxed_in": "r²SCAN", "starting_structure": "a measured one from the Crystallography Open Database"}, "values": {"host_band_gap_eV": 4.54, "stable_charges": [3, 2, -1], "further_charges_may_be_stable": true, "transition_levels": [{"charges": "+3/+2", "above_valence_band_eV": 1.54, "below_conduction_band_eV": 3.0}, {"charges": "+2/-1", "above_valence_band_eV": 1.64, "below_conduction_band_eV": 2.9}]}, "ground_state": {"method": "r²SCAN", "program": "our DFT code", "energy_above_hull_meV_per_atom": 0, "magnetic_order": "none"}, "notes_on_the_results": {"notes": ["With r²SCAN, VASP also relaxed the states that are stable or nearly so in a larger supercell, of 252 atoms whose images lie 15.1 Å apart, and corrected them likewise. That changed their energies by 0.00 eV at +3, −0.03 eV at +1, −0.01 eV at 0 and −0.03 eV at −1. DD-RSH-CAM wasn't run in that cell, and its energies at those charges are given the same changes.", "As the Fermi level rises through the gap, the defect's charge goes from +3 to +2, then −1. (+3/+2) lies 1.54 eV above the valence-band top and 3.00 eV below the conduction-band bottom. (+2/−1) lies 1.64 eV above the valence-band top and 2.90 eV below the conduction-band bottom. It takes more than one electron at once (negative U), and there the charge +1 lies 0.08 eV higher and 0 lies 0.48 eV higher.", "Counting from the valence-band top, the study from r²SCAN's energies, in HSE06's gap of 3.8 eV, has (+3/−1) unsettled at 0.97 eV. Not all of that study's levels are settled.", "At a charge of −1, it has 6 O at 2.46 to 2.63 Å, where Bi had 6 O at 2.11 to 2.79 Å, and lies 0.3 Å off the site. At a charge of +2, with one unpaired electron and 93% of the atoms' spin on two O, it has 8 O at 2.49 to 2.99 Å, where Bi had 6 O at 2.11 to 2.79 Å, and lies 0.9 Å off the site, and one O atom has moved 1.5 Å off its site. At a charge of +3, it has 7 O at 2.44 to 2.66 Å, where Bi had 5 O at 2.11 to 2.57 Å, and lies 0.9 Å off the site, and one O atom has moved 1.9 Å off its site.", "The defect's own relaxation in DD-RSH-CAM gained 0.42 eV at +3, 0.42 eV at +2, 0.22 eV at +1, 0.18 eV at 0 and 0.06 eV at −1.", "The following capture's numbers are only for information, and aren't settled, since one of its two states isn't counted as stable. At a charge of 0 the defect can capture an electron from the conduction-band bottom, which frees 3.38 eV. The atoms then move, by 5.8 amu^½ Å in mass-weighted distance, and give 1.32 eV to phonons, so the emission peaks at 2.07 eV. Of that relaxation, 0.31 eV is the correction for the cell's size, mostly for the ions' polarisation beyond it. The motion and its forces are only those within the cell. By the forces that set off that motion, the phonons' mean energy is 45 meV, and so the Huang–Rhys factor is 29. That makes the band 0.58 eV wide at half its height in the cold, and 0.69 eV at 300 K. The two states' parabolas cross 0.81 eV up, which is the classical barrier to capture without light. Any error in DD-RSH-CAM's gap passes into these energies. This capture is at the level (0/−1), 1.16 eV above the valence-band top and 3.38 eV below the conduction-band bottom. That isn't among the levels above, since the state at a charge of 0 misses being stable by 0.48 eV where it comes nearest. In that state, with one unpaired electron and 71% of the atoms' spin on one O, it has 7 O at 2.49 to 3.02 Å, where Bi had 6 O at 2.11 to 2.79 Å, and lies 0.4 Å off the site.", "The remaining notes are on the crystal's structure and ground state.", "Without spin–orbit coupling, a wide gap in r²SCAN of an oxide of Bi is typically within about 10% of the measured edge of absorption."]}, "run_times": {"this_property": ["Our DFT code, r²SCAN DFPT permittivity and Born charges with their ground state (28 atoms, 48 k-points, further k-points of its own for the field's response): 35 s on 16 vCPUs (AMD EPYC).", "Our DFT code, RPA@r²SCAN dielectric matrix at one q-point with its ground state (28 atoms, 4 k-points, 1,618 empty bands, 150 eV screening cutoff): 56 s on 16 vCPUs (AMD EPYC).", "Our DFT code, DD-RSH-CAM single point (28 atoms, 36 k-points): 3.8 min on 16 vCPUs (AMD EPYC).", "Our DFT code, DD-RSH-CAM's screened stand-in single point with band energies, 2 runs (28 atoms, 36 k-points): 3.5 min (bands at 1 k-point) and 4.6 min (bands at 3 k-points) on 16 vCPUs (AMD EPYC).", "Our DFT code, r²SCAN single point (28 atoms, 36 k-points): 13 s on 4 vCPUs (AMD EPYC).", "Our DFT code, HSE06 single point with band energies (28 atoms, 36 k-points, bands at 3 k-points): 3.7 min on 16 vCPUs (AMD EPYC).", "Our DFT code, r²SCAN single point with band energies (28 atoms, 72 k-points, bands at 4 k-points): 10 s on 16 vCPUs (AMD EPYC).", "Our DFT code, r²SCAN DFPT Γ-point phonons, permittivity and Born charges with their ground state (28 atoms, 48 k-points, further k-points of its own for the field's response): 2.9 min on 16 vCPUs (AMD EPYC).", "pydefect, finite-size charge corrections, 53 runs: 2 to 6 s each on 4 vCPUs, summing to 2.3 min.", "Its runs, timed or not, include those on the perfect crystal, and the semilocal search for the defect's structures."]}}